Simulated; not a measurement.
{"formula": "CrSe3", "space_group": "P2_1/m", "property": "band gap", "method": {"name": "HSE06, without phonons or spin–orbit coupling", "program": "dft", "known_error": "In our tests on 44 magnetic insulators of 3d metals, HSE06 missed the measured gap, mostly an edge of absorption, by 0.7 eV on average, and was usually too wide."}, "notes": ["Whether the gap is direct is judged in the zone of the magnetic cell, which is twice as large as the crystal's primitive cell and folds its bands.", "HSE06 can open a false gap in a magnetic chalcogenide, pnictide or intermetallic compound of V, Cr, Fe, Co or Ni that is really a metal, or make a real gap far too wide: in one of our tests three times the measured one.", "The remaining notes are on the crystal's structure and ground state.", "r²SCAN+rVV10 can choose the wrong magnetic order, or give one to a crystal that really has none."], "caution": "The crystal's structure or ground state is in some doubt; see the notes after the results.", "structure": {"cell": {"a": 6.919, "b": 3.477, "c": 7.61, "beta": 96.18}, "sites": [["Cr", "2e", 0.2029, 0.25, 0.1419], ["Se", "2e", 0.5377, 0.25, 0.7392], ["Se", "2e", 0.8369, 0.25, 0.0944], ["Se", "2e", 0.8294, 0.25, 0.6175]], "relaxed_in": "r²SCAN+rVV10", "starting_structure": "a calculated one from the Alexandria database"}, "values": {"band_gap_eV": 0.34, "gap_type": "indirect", "least_direct_gap_eV": 0.59}, "ground_state": {"method": "r²SCAN+rVV10", "program": "dft", "energy_above_hull_meV_per_atom": 106, "band_gap_eV": 0.05, "magnetic_order": "antiferromagnetic", "kind_of_order_is_decided_in_this_method": false}, "notes_on_the_results": {"notes": ["The remaining notes are on the crystal's structure and ground state.", "Another structure of this formula, one built by analogy with a form of CrTe₃, in space group P2_1/c, lies 102 meV per atom below the crystal.", "The magnetic order is undecided, since the lowest states are too close to rank with confidence.", "Calculated moments can open a gap as narrow as this crystal's in one that is really a metal, as r²SCAN's do in TaSe₂, though a real gap may also be wider."]}, "run_times": {"this_property": ["HSE06 single point with band energies, 5 runs (16 atoms, 18 k-points, spin-polarised): from 42 s (bands at 5 k-points) to 60 s (bands at 6 k-points) on 16 vCPUs (AMD EPYC), summing to 4.3 min.", "PBEsol+U single point, 2 runs (16 atoms, 15 k-points, spin-polarised): 8 to 9 s each on 4 vCPUs (AMD EPYC).", "PBEsol+U search for the lowest filling of the orbitals (16 atoms, 15 k-points, spin-polarised, light settings): 33 s on 4 vCPUs (AMD EPYC).", "Together these used 73 vCPU-minutes."]}}